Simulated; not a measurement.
{"step": "BF* + H* → HF* + B*", "face": "Mo(111)", "about": "Part of a network of reactions for the thermal atomic layer deposition of Mo on itself. The slab was cut from the crystal at rev-vdW-DF2's lattice (a = 3.149 Å), and is 9.7 Å thick, with its lowest 50% of atoms held. In rev-vdW-DF2 its surface energy is 8% above that of the lowest face that was tried, (110). In rev-vdW-DF2's tests of this slab with Cl, CO and an adatom, a finer k-mesh than the energies' moved an energy of adsorption by up to 0.03 eV (1.5%), a wider cell (where the site was the same) by 0.010 eV (0.6%), and more held layers by 0.06 eV (3.7%), where the percentages are of those energies' mean size.", "method": "Plane-wave PAW DFT in our DFT code. rev-vdW-DF2 made the structures and vibrations, from starts that learned potentials proposed, and r²SCAN+rVV10, optB88-vdW and RPBE are single points on those structures. optB88-vdW is close kin to rev-vdW-DF2, so their agreement shows little, and RPBE has no dispersion, so it binds large fragments too weakly. A star marks what is adsorbed. Each fragment is alone in its cell on a clean face, where a film that grows is crowded and rough. Energies are electronic, with no zero-point energy unless they say so. The slab is Mo84, with its lowest 42 atoms held, in a cell of 1.20 nm² by 25 Å, with a dipole correction. Its k-mesh is 2×2 shifted for structures and 3×3 shifted for energies, which are extrapolated from a Gaussian smearing of 0.2 eV. Each energy had a search for lower electronic states. rev-vdW-DF2's also tested for a magnet, and the other methods have spin only where it found one. Wavenumbers are with the slab held still, so by the reduced mass the stretch of a bond to one of its atoms is too low, by up to about half where that atom is much the lighter. Reactants and products are each at their lowest found, and apart, from runs that aren't among those timed here. Atoms count as bonded within 1.22 times the sum of their covalent radii plus 0.1 Å, and hollows of different stacking aren't told apart.", "search": "The learned potential PET-MAD began 36 scans and 80 guesses with the bonds half made, and refined the lowest, which it also tried at 24 other places. Another learned potential climbed from 32 copies of the lowest tops. DFT tried 3 of the lowest paths, and a lower one may exist. Moves between sites and conformers are taken to be faster than the step. One calculator jumped between all these structures, which is the likely cause of any warning on its trajectory's energy.", "known_errors": ["Against 15 barriers of small molecules on Ru, Rh, Ir and NiAl, derived from measurements (three are those of functionals that match molecular beams, one of them RPBE), the mean absolute error was 0.41 eV (46% of the mean size) in rev-vdW-DF2, 0.50 (55%) in r²SCAN+rVV10, 0.35 (39%) in optB88-vdW and 0.16 (18%) in RPBE. On average rev-vdW-DF2 put the 7 from the gas 0.56 eV (77%) too low, the 5 splittings on the surface 0.29 eV (31%) too low and the 3 recombinations 0.28 eV (22%) too high. In rev-vdW-DF2, 29 differences between them of over 0.2 eV (0.87 on average) were 58% off, and 86% had the right sign. So rev-vdW-DF2 missed our pass mark (0.2 eV and 25%, with differences under 50% off and 85% right in sign). RPBE met it. Trends between faces are barely tested. No measured case had a halogen, a precursor or a large ligand, or was on Mo or a silicide.", "A random 162 steps were searched again on PET-MAD alone, about three times as hard and from another seed. In rev-vdW-DF2 its top was over 0.1 eV lower (about 14% of a typical barrier) in 24, and that much higher in 11. Only 10 of the lower ones were converged saddles that lead to the products, and those were at most 0.5 eV lower.", "As a test of the program alone, VASP made r²SCAN+rVV10 single points on the same structures for 1099 steps of smaller fragments without spin. Its barriers differed from our DFT code's by a mean 0.004 eV (0.6% of their mean size), and by at most 0.03."], "outcome": "On the lowest proposed path DFT couldn't converge this step's saddle, so the barrier is only an estimate, which may be too high or too low. The top is no stationary point: DFT relaxed it with its reacting coordinates held where PET-MAD's path was highest, and with springs on any other bond within the adsorbate that was about to part. ", "reaction_energy_eV": {"rev-vdW-DF2": 1.39, "r²SCAN+rVV10": 1.41, "optB88-vdW": 1.44, "RPBE": 1.29, "range": "0.15 eV, 11% of their mean size (0.05 eV without RPBE)", "signs": "agree"}, "in_rev-vdW-DF2": {"apart": {"BF*": "B to 4 Mo", "H*": "H to 2 Mo", "B*": "B to 7 Mo", "HF*": "F to 1 Mo"}, "at_the_top": {"bonds_to_the_slab_Å": {"B1–Mo(s)": [2.15, 2.31, 2.31, 2.4], "F2–Mo(s)": [2.46]}, "own_bonds_Å": {"F2–H3": 0.97}, "bader_charge_e": -0.91, "bader_charges_e": {"B1": -0.79, "F2": -0.75, "H3": 0.64}, "work_function_eV": {"clean": 4.27, "with_it": 4.45}, "d_band_centre_of_the_bonded_atoms_when_clean_eV": -0.17, "largest_move_of_a_slab_atom_Å": 0.21, "wavenumbers_cm-1": "75i 75 144 199 262 327 525 592 3121", "structure_Å": "B1 0.00 0.00 0.44; F2 1.96 -1.18 2.25; H3 1.07 -1.33 1.88; Mo(s) -0.16 0.47 -1.65; Mo(s) 0.67 -2.00 -0.71; Mo(s) 2.28 -0.01 0.11; Mo(s) -1.78 -1.42 0.06"}}, "run_times": ["a search for a fragment's poses with the learned potential PET-MAD (86 atoms): 347 s on 16 vCPUs (Intel Xeon).", "a search for a step's saddles with the learned potential PET-MAD (87 atoms): 4,715 s on 16 vCPUs (Intel Xeon).", "rev-vdW-DF2 search for a saddle and its ends in our DFT code, with the learned potential PET-MAD choosing the steps, 2 runs (87 atoms): 1,160 to 4,382 s each on 16 vCPUs (AMD EPYC).", "rev-vdW-DF2 relaxation of a slab in our DFT code (84 atoms): 71 s on 16 vCPUs (Intel Xeon).", "rev-vdW-DF2 single point on a slab in our DFT code, with a search for lower electronic states, 3 runs (84 to 87 atoms): 55 to 929 s each on 16 vCPUs (AMD EPYC, Intel Xeon).", "r²SCAN+rVV10 single point on a slab in our DFT code, with a search for lower electronic states, 2 runs (84 to 87 atoms): 183 to 328 s each on 16 vCPUs (AMD EPYC).", "optB88-vdW single point on a slab in our DFT code, with a search for lower electronic states, 2 runs (84 to 87 atoms): 81 to 262 s each on 16 vCPUs (Intel Xeon).", "RPBE single point on a slab in our DFT code, with a search for lower electronic states, 2 runs (84 to 87 atoms): 87 to 168 s each on 16 vCPUs (AMD EPYC, Intel Xeon).", "searches for saddles and their ends with a learned potential, and not DFT (87 atoms): 38 s on one shared H100.", "rev-vdW-DF2 force constants of an adsorbate by finite differences in our DFT code (87 atoms): 958 s on 16 vCPUs (Intel Xeon)."]}